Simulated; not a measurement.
{"formula": "Rb2InI3", "space_group": "C2/m", "property": "orbital make-up of the electronic states", "method": {"name": "r²SCAN+rVV10, with Löwdin's projections of the states", "program": "our DFT code", "known_error": "In our tests on 61 crystals, our DFT code and VASP agreed within 0.05 eV on a centre and 1 point on a share nine times in ten, but another choice of orbitals often changes a share by 10 to 60% of itself, and typically moves a centre by 0.1 eV, or by 0.3 for an early metal's d and 0.7 for a metal's p."}, "notes": ["Our DFT code projects the states on free atoms' orbitals, made orthogonal by Löwdin's method, and our own script averages over energy, so counts and shares are approximate.", "A shell's centre is the mean energy of the middle 80% of its filled states, over all its element's atoms, and its marks are the means around their 10% and 90% points. Its count includes its share of the bonds, so a formally empty shell has one too.", "Energies are from the valence-band top, and states are counted down to −17 eV. A shell may have gaps between its marks, so its centre is a mean and needn't be a level. Weight in a distant band can pull a mark far out, and the centre too.", "The shares of the highest filled and the lowest empty state are means over any states that are degenerate with them. Those within 0.3 eV can differ, since a flatter band nearby can outweigh that state.", "The rest of the states lies in shells that aren't named, such as most elements' outer s, or in no orbital, as between the atoms. Most metals' empty p shells aren't projected on, so their neighbours' counts and shares take in part of that weight.", "These states are calculated without spin–orbit coupling, which would split I 5p, In 5p and Rb 4p.", "The remaining notes are on the crystal's structure and ground state.", "The gap of a halide in r²SCAN+rVV10 is typically 25 to 35% too narrow, by our tests."], "structure": {"cell": {"a": 8.784, "b": 15.223, "c": 8.796, "beta": 109.48}, "sites": [["Rb", "2a", 0, 0, 0], ["Rb", "2d", 0, 0.5, 0.5], ["Rb", "4g", 0, 0.3353, 0], ["In", "4h", 0, 0.1675, 0.5], ["I", "4i", 0.2387, 0, 0.7398], ["I", "8j", 0.249, 0.1706, 0.2589]], "relaxed_in": "r²SCAN+rVV10", "starting_structure": "a calculated one from the Alexandria database"}, "values": {"filled_shells": {"Rb 4p": {"electrons_per_atom": 6.0, "centre_eV": -10.36, "lower_mark_eV": -10.5, "upper_mark_eV": -10.2}, "In 5s": {"electrons_per_atom": 2.0, "centre_eV": -2.45, "lower_mark_eV": -3.8, "upper_mark_eV": -0.1}, "In 5p": {"electrons_per_atom": 0.9, "centre_eV": null, "lower_mark_eV": null, "upper_mark_eV": -1.6}, "I 5p": {"electrons_per_atom": 5.6, "centre_eV": -1.54, "lower_mark_eV": -2.4, "upper_mark_eV": -0.9}}, "shares_within_0.3_eV_of_the_valence_band_top_percent": {"I 5p": 59, "In 5s": 37, "the rest": 4}, "shares_within_0.3_eV_of_the_conduction_band_bottom_percent": {"In 5p": 66, "I 5p": 6, "the rest": 28}, "shares_of_the_highest_filled_state_percent": {"I 5p": 62, "In 5s": 35, "the rest": 3}, "shares_of_the_lowest_empty_state_percent": {"In 5p": 59, "I 5p": 4, "the rest": 37}}, "ground_state": {"method": "r²SCAN+rVV10", "program": "our DFT code", "energy_above_hull_meV_per_atom": 31, "magnetic_order": "none"}, "notes_on_the_results": {"notes": ["Part of In 5p lies far down, among the s bands, which pull its lower mark down to −11.8 eV, and can pull its centre too, which comes out at −3.05 eV, so neither is given as a value.", "The highest energy at which Rb 4p holds most of the states is −10.18 eV, and the next band begins 6.35 eV above that."]}, "run_times": {"this_property": ["Our DFT code, r²SCAN+rVV10 single point with density of states (12 atoms, 48 k-points, 448-point k-mesh for the density of states): 26 s on 16 vCPUs (AMD EPYC)."]}}